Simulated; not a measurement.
{"formula": "MgZr2Nb", "space_group": "C2/m", "property": "plasma frequency and Fermi velocity", "method": {"name": "r²SCAN", "program": "The DFT code and BoltzTraP2 26.3.1", "known_error": "In our tests on 28 metals, its plasma frequencies missed the measured ones by 13% in the median and were mostly too high, most of all in the magnets Fe and FeSn, at 1.7 and 2.6 times the measured."}, "notes": ["BoltzTraP2 interpolated the bands from 1857 irreducible k-points. The sums over the Fermi surface are at 300 K, without spin–orbit coupling. The plasma frequency is Drude's, unscreened. All electrons are taken to have one mean free path λ, which isn't calculated. Correlations that make electrons heavier are left out."], "values": {"plasma_frequency_eV": 4.26, "rms_fermi_velocity_1e5_m_per_s": 4.22, "resistivity_times_mean_free_path_1e-16_ohm_m2": 12.2, "lowest_plasma_frequency_eV": 3.64, "highest_plasma_frequency_eV": 4.93, "resistivity_times_mean_free_path_along_best_axis_1e-16_ohm_m2": 9.41, "resistivity_times_mean_free_path_along_worst_axis_1e-16_ohm_m2": 16.1}, "structure": {"cell": {"a": 4.761, "b": 3.744, "c": 9.792, "beta": 94.85}, "sites": [["Mg", "2a", 0, 0, 0], ["Zr", "4i", 0.4671, 0, 0.7282], ["Nb", "2c", 0, 0, 0.5]], "relaxed_in": "r²SCAN", "starting_structure": "a calculated one from the Alexandria database"}, "ground_state": {"method": "r²SCAN", "program": "dft", "energy_above_hull_meV_per_atom": 77, "magnetic_order": "none"}, "notes_on_the_results": {"notes": ["The plasma frequency is 4.93 eV at 5° from the normal to the bc plane, 4.12 along b and 3.64 at 5° from c, with a root mean square of 4.26. On their own k-mesh, these sums have 0.85 states per eV and atom at the Fermi level.", "The resistivity times λ is 9.41 × 10⁻¹⁶ Ω m² at 6° from the normal to the bc plane, 12.7 along b and 16.1 at 6° from c, with a harmonic mean of 12.2."]}, "run_times": {"this_property": ["r²SCAN single point with band energies, 3 runs (4 atoms, 512 k-points): from 15 s (bands at 280 k-points) to 18 s (bands at 320 k-points) on 4 vCPUs (Intel Xeon), summing to 50 s.", "r²SCAN single point with band energies, 2 runs (4 atoms, 512 k-points): 6 s (bands at 641 k-points) and 27 s (bands at 1,857 k-points) on 16 vCPUs.", "BoltzTraP2, band interpolation and Boltzmann transport, 3 runs (4 atoms, 5 bands): from 5 s (280 irreducible k-points) to 15 s (1,857 irreducible k-points) on 4 vCPUs (Intel Xeon), summing to 26 s.", "Together these used 14 vCPU-minutes."]}}